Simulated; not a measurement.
{"material": "amorphous Hf₉₀Zr₁₀ oxide", "family": "amorphous high-κ oxides", "design": {"base": "Hf", "second": "Zr", "second_percent": 10, "third": null, "third_percent": 0, "fourth": null, "fourth_percent": 0, "nitrogen": 0}, "nominal_atomic_percent": {"Hf": 30.0, "O": 66.67, "Zr": 3.33}, "method": "One cell of this glass, which learned potentials quenched from the melt and DFT then relaxed. One cell's values scatter about the glass's. Springs kept the hot anions from pairing. So fast a quench leaves more disorder than a real glass has, and the composition may really crystallise or unmix. VASP then calculated the cells in r²SCAN+rVV10 at one k-point, without spin. A learned potential proposes how the ions follow a strain or a field, and directions in which it slides are pinned. That can leave one cell's modulus a fifth too high. The moduli are Voigt's averages, an upper bound. Neighbours are counted within 1.32 times the cation's usual distance to its three nearest anions, and their means are over the cations. The mean bond length averages each kind of bond's median. The formation energy is from the elements' crystals and molecules, with no correction. The electrons' responses are plain r²SCAN's. The spectrum is of independent electrons on a finer mesh, with the empty bands raised by HSE06's shift. Tauc's line is fitted where α is 30,000 to 200,000 per cm, and no gap is given where it ends well below the cells' lowest transitions. The index is at 633 nm, from ε∞ in a finite field, with that spectrum's dispersion.", "check_against_measurements": {"summary": "Against measurements on dense films and bulk glasses of oxides and oxynitrides, this method's mean error, and its root-mean-square error in a change, were: density 1% low and 5% (45 cases); Young's modulus 18% low and 21% (29 cases); index 1% high and 3% (34 cases); dielectric constant κ 3% low and 37% (76 cases); Tauc gap 13% low and 23% (31 cases, and 1 with no value). Over amorphous materials of all sorts, they were 1% high and 2% for 50 bond lengths, and 1% high and 13% for 53 coordination numbers. No formation energy or thermal conductivity was compared.", "properties": {"density": {"bar": "met", "least_change_taken_as_resolved": "12%"}, "Young's modulus": {"bar": "missed, with an error in a change of 21% (23% among films), against a bar of 11% and 64% for predicting no change", "least_change_taken_as_resolved": "26%"}, "refractive index": {"bar": "missed, with an error in a change of 4.1% among films, against a bar of 3.5% and 19% for predicting no change", "least_change_taken_as_resolved": "7%"}, "dielectric constant κ": {"bar": "missed, with an error in a change of 37% (45% among films), against a bar of 15% and 90% for predicting no change", "least_change_taken_as_resolved": "57%"}, "Tauc gap": {"bar": "missed, with an error in a change of 23%, against a bar of 9% and 39% for predicting no change", "least_change_taken_as_resolved": "26%"}, "mean bond length": {"bar": "missed, with an error in a change of 2.7% among films, against a bar of 2% and 22% for predicting no change", "least_change_taken_as_resolved": "4%"}, "mean coordination number": {"bar": "missed, with an error in a change of 13% (15% among films), against a bar of 10% and 69% for predicting no change", "least_change_taken_as_resolved": "17%"}}}, "atoms_in_the_cell": {"Hf": 30, "O": 68, "Zr": 4}, "density_g_per_cm3": 9.24, "youngs_modulus_gpa": 167.962, "mean_coordination": 6.5, "mean_bond_length_angstrom": 2.118, "formation_energy_ev_per_atom": -3.72, "bulk_modulus_gpa": 127.514, "shear_modulus_gpa": 65.586, "failures": [], "structure_from_the_learned_potential": {"cubic_cell_side_angstrom": 10.729, "positions_angstrom": {"Hf": [[1.89, 5.412, 10.266], [6.337, 3.061, 8.723], [10.086, 0.862, 4.265], [0.251, 2.432, 1.414], [3.453, 3.764, 1.823], [6.498, 6.031, 3.007], [6.836, 3.13, 1.362], [9.565, 9.191, 1.85], [6.017, 8.801, 1.896], [0.527, 0.807, 8.894], [8.115, 1.323, 6.916], [1.823, 9.234, 7.001], [3.032, 2.888, 8.472], [5.082, 3.987, 5.865], [10.21, 5.892, 2.386], [2.793, 7.528, 1.925], [1.377, 4.167, 4.842], [1.966, 10.607, 2.492], [7.932, 10.69, 9.94], [4.375, 8.205, 4.965], [2.852, 1.324, 5.55], [3.197, 8.655, 9.8], [10.608, 7.915, 9.855], [8.397, 3.653, 4.194], [10.098, 3.896, 8.65], [3.945, 0.909, 0.177], [7.65, 9.303, 4.985], [5.202, 10.42, 7.485], [10.165, 6.781, 6.842], [5.385, 0.996, 3.411]], "O": [[4.023, 1.393, 7.308], [4.897, 2.275, 1.674], [0.986, 10.303, 4.371], [9.514, 4.952, 7.106], [1.318, 9.528, 9.04], [0.746, 2.623, 7.987], [0.905, 8.826, 2.157], [0.689, 4.439, 1.462], [9.097, 10.59, 5.794], [8.353, 7.631, 6.072], [6.686, 3.043, 6.646], [5.189, 10.617, 1.565], [4.433, 6.086, 5.894], [2.882, 3.694, 10.518], [9.166, 2.356, 5.486], [9.857, 9.741, 10.531], [8.699, 10.201, 3.405], [6.672, 4.808, 4.63], [6.534, 4.258, 10.383], [3.304, 5.706, 1.145], [2.889, 4.206, 3.625], [9.843, 7.614, 3.479], [3.678, 10.069, 5.936], [7.008, 2.318, 3.27], [8.157, 4.786, 2.322], [6.649, 1.006, 8.438], [5.926, 8.551, 6.33], [7.64, 9.504, 0.945], [8.393, 2.933, 8.523], [1.687, 7.464, 0.117], [3.547, 6.483, 9.399], [2.239, 1.877, 1.609], [4.725, 7.169, 3.169], [2.825, 3.417, 6.213], [6.599, 6.893, 1.099], [4.747, 2.253, 9.673], [9.254, 0.409, 8.421], [4.449, 10.24, 9.464], [6.628, 0.235, 5.979], [7.449, 1.632, 0.242], [1.082, 7.289, 8.103], [5.766, 9.727, 3.869], [0.149, 8.547, 6.046], [2.036, 4.745, 8.362], [4.707, 4.137, 7.904], [2.721, 9.97, 0.726], [9.16, 7.538, 8.527], [4.72, 2.307, 4.833], [1.067, 2.155, 4.632], [3.574, 8.404, 7.824], [2.979, 8.875, 3.435], [10.139, 4.786, 4.152], [7.248, 7.847, 3.426], [1.424, 6.456, 3.054], [5.397, 4.657, 1.909], [3.39, 0.727, 3.645], [10.421, 2.228, 10.307], [0.009, 0.448, 2.106], [9.573, 2.49, 2.887], [2.336, 1.287, 9.631], [9.739, 7.301, 0.913], [2.523, 7.765, 5.636], [6.871, 9.344, 8.767], [1.416, 0.445, 6.981], [6.202, 6.397, 8.87], [4.445, 8.028, 0.611], [1.163, 5.768, 6.029], [10.619, 5.501, 9.816]], "Zr": [[0.936, 8.183, 4.211], [2.917, 6.263, 7.28], [5.316, 5.977, 10.617], [7.19, 7.665, 7.824]]}}, "structure_relaxed_by_dft": {"cubic_cell_side_angstrom": 10.695, "positions_angstrom": {"Hf": [[1.871, 5.392, 10.245], [6.302, 3.06, 8.686], [10.052, 0.859, 4.258], [0.249, 2.425, 1.424], [3.455, 3.744, 1.821], [6.482, 6.016, 2.993], [6.845, 3.12, 1.371], [9.534, 9.175, 1.839], [5.997, 8.769, 1.883], [0.519, 0.789, 8.869], [8.081, 1.322, 6.893], [1.817, 9.214, 6.965], [3.001, 2.876, 8.447], [5.057, 3.982, 5.833], [10.163, 5.874, 2.371], [2.785, 7.497, 1.924], [1.381, 4.171, 4.813], [1.967, 10.572, 2.487], [7.896, 10.648, 9.896], [4.361, 8.191, 4.94], [2.835, 1.322, 5.52], [3.188, 8.632, 9.77], [10.569, 7.893, 9.82], [8.373, 3.654, 4.222], [10.066, 3.877, 8.624], [3.94, 0.912, 0.178], [7.629, 9.262, 4.97], [5.172, 10.38, 7.461], [10.131, 6.751, 6.819], [5.381, 0.993, 3.408]], "O": [[3.998, 1.39, 7.291], [4.907, 2.266, 1.673], [0.996, 10.271, 4.376], [9.47, 4.918, 7.063], [1.317, 9.495, 9.007], [0.74, 2.603, 7.955], [0.899, 8.797, 2.158], [0.7, 4.428, 1.441], [9.068, 10.546, 5.778], [8.327, 7.588, 6.042], [6.668, 3.035, 6.606], [5.168, 10.575, 1.564], [4.413, 6.072, 5.867], [2.886, 3.681, 10.482], [9.159, 2.346, 5.482], [9.846, 9.735, 10.495], [8.663, 10.181, 3.39], [6.641, 4.804, 4.621], [6.522, 4.226, 10.358], [3.295, 5.679, 1.146], [2.927, 4.207, 3.63], [9.805, 7.579, 3.48], [3.659, 10.045, 5.909], [6.985, 2.324, 3.291], [8.145, 4.789, 2.331], [6.621, 1.002, 8.415], [5.912, 8.518, 6.299], [7.621, 9.47, 0.929], [8.361, 2.913, 8.486], [1.68, 7.437, 0.122], [3.526, 6.465, 9.365], [2.239, 1.879, 1.613], [4.715, 7.149, 3.148], [2.797, 3.41, 6.189], [6.59, 6.868, 1.087], [4.729, 2.248, 9.64], [9.222, 0.399, 8.388], [4.443, 10.213, 9.439], [6.594, 0.235, 5.952], [7.43, 1.608, 0.259], [1.084, 7.266, 8.081], [5.738, 9.68, 3.857], [0.139, 8.517, 6.036], [1.991, 4.727, 8.341], [4.669, 4.131, 7.863], [2.713, 9.928, 0.724], [9.123, 7.515, 8.495], [4.698, 2.291, 4.827], [1.07, 2.162, 4.569], [3.584, 8.397, 7.794], [2.965, 8.85, 3.424], [10.119, 4.767, 4.14], [7.242, 7.829, 3.401], [1.414, 6.423, 3.046], [5.39, 4.646, 1.895], [3.391, 0.719, 3.63], [10.395, 2.234, 10.278], [0.008, 0.449, 2.111], [9.517, 2.497, 2.875], [2.321, 1.274, 9.614], [9.712, 7.291, 0.91], [2.515, 7.748, 5.619], [6.839, 9.297, 8.733], [1.404, 0.457, 6.954], [6.177, 6.335, 8.836], [4.435, 7.99, 0.608], [1.157, 5.768, 5.998], [10.562, 5.493, 9.783]], "Zr": [[0.932, 8.15, 4.204], [2.904, 6.244, 7.267], [5.291, 5.944, 10.592], [7.157, 7.614, 7.79]]}}, "run_times": ["melt and quench on the learned potential PET-MAD-S 1.6 (with VASP's single points, to correct its pressure), 6 runs (99 to 102 atoms): 5,102 to 7,380 s each on 4 vCPUs (AMD EPYC).", "r²SCAN+rVV10 relaxation in VASP, 6 runs (99 to 102 atoms): 440 to 581 s each on 16 vCPUs (AMD EPYC).", "r²SCAN response to a field in VASP, 4 runs (99 to 102 atoms): 1,794 to 3,286 s each on 16 vCPUs (AMD EPYC).", "r²SCAN+rVV10 force constants in VASP, 4 runs (99 to 102 atoms): 627 to 1,056 s each on 16 vCPUs (AMD EPYC).", "r²SCAN+rVV10 elastic constants in VASP, 6 runs (99 to 102 atoms): 819 to 1,958 s each on 16 vCPUs (AMD EPYC, Intel Xeon).", "HSE06 levels in VASP, 4 runs (99 to 102 atoms): 276 to 359 s each on 16 vCPUs (AMD EPYC).", "r²SCAN optical spectrum in VASP, 4 runs (99 to 102 atoms): 542 to 834 s each on 16 vCPUs (AMD EPYC, Intel Xeon)."]}